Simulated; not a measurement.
{"formula": "Ni2W(CN)8", "space_group": "I4/mcm", "property": "effective masses", "method": {"name": "r²SCAN without spin–orbit coupling or phonons, as the bare bands' conductivity masses, averaged over each edge's carriers at 300 K", "program": "The DFT code and BoltzTraP2 26.3.1", "known_error": "We have no test on the edges of a gap that may lie between d levels, whose masses depend strongly on the functional."}, "notes": ["A carrier's mass is the harmonic mean over directions.", "The distance to the next band is the least at one k-point, among the states within 0.1 eV of the edge.", "A density-of-states mass gives the effective density of states at 300 K, and can lie under the conductivity mass where a band isn't parabolic.", "The remaining notes are on the crystal's structure and ground state.", "The gap in r²SCAN is typically 20 to 30% too narrow, by our tests."], "caution": "Some of these results are doubtful; see the notes after them.", "structure": {"cell": {"a": 10.865, "c": 12.64}, "sites": [["Ni", "8h", 0.1852, 0.6852, 0], ["W", "4a", 0, 0, 0.25], ["C", "32m", 0.0658, 0.1492, 0.3452], ["N", "32m", 0.1061, 0.2252, 0.3992]], "relaxed_in": "r²SCAN", "starting_structure": "a measured one from the Crystallography Open Database"}, "values": {"electron_mass_mₑ": 2.9, "electron_masses_by_direction_mₑ": {"in the ab plane": 3.3, "along c": 2.2}, "electron_density_of_states_mass_mₑ": 2.4, "effective_density_of_conduction_states_at_300_K_per_cm3": 9.6e+19, "conduction_bottom_at": "Γ", "distance_to_the_next_conduction_band_eV": 0.06, "hole_mass_mₑ": 1.8, "hole_masses_by_direction_mₑ": {"in the ab plane": 2.4, "along c": 1.2}, "hole_density_of_states_mass_mₑ": 1.7, "effective_density_of_valence_states_at_300_K_per_cm3": 5.4e+19, "valence_top_at": "Γ", "distance_to_the_next_valence_band_eV": 0.19}, "ground_state": {"method": "r²SCAN", "program": "dft", "energy_above_hull_meV_per_atom": 420, "magnetic_order": "none"}, "notes_on_the_results": {"notes": ["The gap of these bands, 1.18 eV, is well under HSE06's with spin–orbit coupling, 2.52, but HSE06 can overstate the gaps of such compounds, so either may be the nearer."]}, "run_times": {"this_property": ["r²SCAN single point with band energies, 5 runs (38 atoms, 16 k-points): from 11 s (bands at 13 k-points) to 78 s (bands at 320 k-points) on 16 vCPUs (AMD EPYC), summing to 3.2 min.", "BoltzTraP2, band interpolation and Boltzmann transport (38 atoms, 6 bands, 114 irreducible k-points): 2 s on 4 vCPUs (AMD EPYC).", "Together these used 52 vCPU-minutes."]}}